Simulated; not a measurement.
{"material": "amorphous SiO₂/largely crystalline HfO₂ with an oxide layer of 50% V and 50% W", "family": "dipole layers between amorphous silica and largely crystalline hafnia", "design": {"dopant": "V", "codopant": "W", "share": 50}, "added_cations_1e14_per_cm2": {"V": 3.63, "W": 3.63}, "method": "Learned potentials made this structure. NEP89 quenched the two films, and PET-MAD relaxed them, and then, with every mass set to 25 u, melted the middle of the stack at 5000 K, held it at 3200 K for 4.5 ps, cooled it to 1400 K in 9 ps and then to 100 K, and relaxed it. r²SCAN at 500 eV (PAW, Γ point, dipole correction) then relaxed it for up to 12 steps, towards 0.12 eV/Å. Atoms tagged 0 stayed where the potentials put them, and those tagged 2 moved as one body. The undoped stacks' and crystalline oxides' values were calculated beforehand in the DFT code, with the same PAW files. A threshold shift is the vacuum step of a blank, which is the same stack with a layer of HfO₂, less this stack's. Each film's order is measured by the strongest Bragg peak of its outermost 12 cations, which is 1 in a perfect crystal. With only that many atoms, even a glass has a sizeable peak by chance. They are mostly atoms that are held during the melt, so either film can be less ordered nearer the layer. A cell counts only if a chain of bonds to oxygen joins the silica to the hafnia. By our own rule, a bond is within 1.25 times the sum of two covalent radii, or 3.1 Å for Ag, Cd, Hg, Tl, Pb, Bi and Po. This test wasn't applied to the blank's cells, or to those of the check against measurements.", "check_against_measurements": "This method missed its check: for six elements, differences between mean shifts were 0.32 V off, where 0.25 was allowed and predicting no change gives 0.44. That supports a large change's direction, and not its size. The other quantities are unchecked. No measured shift was compared for V. No measured shift was compared for W.", "limits": "There is no silicon channel, gate metal or fixed charge, and the layer was put at the interface by hand. The potentials have no explicit long-range electrostatics. PET-MAD's energies favour large dipoles more than r²SCAN's do, so it probably exaggerates differences between layers. The slab's free faces can set its gap. The melt's height is fixed by an assumed volume for each oxide, which the added thickness mostly repeats.", "zero_of_the_shifts": "The blank only adds HfO₂ to HfO₂, which should shift nothing, yet its vacuum step lies 0.26 ± 0.05 V from that of the stack with no layer, for an unknown cause. So the zero of these shifts is unsure by about that much, and those from the blank were mostly more negative than the measured ones. This layer's mean shift is negative from the blank and positive from the stack with no layer, so the calculation doesn't show which way it moves a threshold.", "threshold_shift_of_all_cells_V": {"mean": -0.227, "standard_error": 0.069, "cells": 107, "mean_from_the_stack_with_no_layer": 0.031}, "left_out_of_the_mean_because": "the gap was under 0.2 eV", "r2SCAN": {"vacuum_step_hafnia_less_silica_eV": -2.813, "slab_gap_eV": 0.041, "highest_filled_state_shares": {"O": 0.95, "Si": 0.05, "Hf": 0.0, "W": 0.0, "V": 0.0}, "lowest_empty_state_shares": {"O": 0.24, "Si": 0.0, "Hf": 0.03, "W": 0.0, "V": 0.73}, "threshold_shift_V": 1.186, "largest_force_left_eV_per_angstrom": 0.076, "dopants": {"V": {"effective_coordination_number": 4.55, "oxygen_bond_angstrom": 1.775, "share_of_its_oxygens_on_Si": 0.18, "share_of_its_oxygens_on_Hf": 0.82}, "W": {"effective_coordination_number": 4.02, "oxygen_bond_angstrom": 1.784, "share_of_its_oxygens_on_Si": 0.25, "share_of_its_oxygens_on_Hf": 0.44}}, "strongest_Bragg_peak_of_the_outermost": {"Hf": 1.0, "Si": 0.51}, "fewest_bonds_to_cut_to_part_the_films": 5, "Si_O_Si_bridges": 43, "oxygens_on_one_Si": 11, "O_O_bonds": 0}, "structure_from_the_learned_potentials": {"cell_angstrom": [10.5, 10.5, 31.0], "elements": "O O O Si O Si Si Si O O O O O O Si O Si Si O O O O O O Si O Si O O Si Si Si O Si O O O Si Si O O O O O O O O Si O O O Si O Si O O O O O O Si O Si O Si O Si O Si O Si O O O O O O O Hf O O O O O O Hf Hf Hf O Hf O Hf O O Hf O O O O O O O O O O Hf O O Hf O O O O Hf O Hf Hf O O O O Hf O Hf O O Hf O O O Hf Hf O O Hf Hf Hf Hf O Hf Hf O O Hf O O O O O O W O O W O V O O V O W W V O O V O O O O O O O O", "tags": "101000111111111001111000110001010101111100111011101011100000001001110000112112112122122211111222121211211222112211112222212112211111212222212221111111111111111111111111111111", "positions_angstrom": [[7.04, 8.196, 11.939], [4.009, 0.845, 6.089], [1.673, 0.779, 11.866], [4.506, 9.771, 6.204], [3.148, 3.468, 6.556], [2.521, 4.906, 7.152], [4.419, 6.096, 9.776], [9.48, 2.919, 9.515], [8.595, 3.189, 10.804], [1.38, 6.051, 12.113], [0.875, 5.08, 19.568], [1.454, 3.35, 12.366], [3.011, 6.966, 10.23], [9.937, 9.715, 16.235], [6.551, 1.825, 12.124], [4.399, 2.02, 8.449], [7.486, 9.611, 6.395], [4.573, 2.896, 9.856], [4.496, 1.161, 17.885], [6.076, 9.818, 10.122], [8.729, 9.154, 10.245], [7.993, 0.663, 6.254], [10.472, 0.589, 6.638], [8.596, 8.468, 5.981], [7.366, 9.534, 11.071], [7.583, 5.555, 11.733], [9.773, 7.464, 6.536], [3.448, 8.718, 5.492], [9.188, 4.302, 8.666], [5.952, 1.864, 18.216], [3.411, 1.947, 7.151], [0.815, 4.741, 12.861], [0.634, 7.739, 5.647], [1.678, 2.285, 11.169], [2.069, 1.305, 7.809], [7.25, 8.591, 17.241], [2.132, 8.624, 12.267], [0.987, 10.129, 15.867], [1.824, 7.363, 11.239], [9.15, 1.9, 16.696], [2.666, 6.396, 6.444], [0.243, 10.16, 9.034], [0.496, 7.871, 10.476], [3.127, 2.612, 10.573], [5.043, 4.464, 9.907], [9.349, 5.873, 6.464], [7.434, 0.439, 11.937], [2.06, 10.096, 12.929], [1.068, 10.152, 14.253], [8.902, 1.745, 8.532], [5.726, 2.161, 10.778], [9.834, 4.478, 7.177], [5.074, 6.398, 11.343], [8.31, 4.156, 12.071], [0.483, 2.525, 10.06], [1.863, 9.152, 7.332], [10.144, 7.732, 8.113], [6.03, 9.548, 5.622], [9.42, 3.087, 6.372], [0.948, 4.583, 7.326], [9.185, 1.55, 6.932], [3.348, 5.159, 8.51], [6.461, 6.685, 12.045], [7.209, 9.273, 7.958], [2.166, 7.961, 6.218], [7.341, 3.085, 12.828], [10.096, 8.718, 9.452], [9.712, 4.585, 12.766], [1.078, 0.036, 7.694], [4.611, 9.432, 7.801], [5.838, 8.989, 8.756], [5.655, 7.423, 9.144], [6.136, 6.502, 13.678], [0.339, 2.206, 20.019], [1.603, 4.274, 25.455], [8.487, 4.142, 15.286], [3.7, 5.718, 15.133], [4.042, 0.764, 25.505], [1.91, 9.657, 21.386], [0.445, 4.26, 21.855], [1.638, 2.527, 23.499], [1.206, 3.438, 16.675], [1.602, 0.774, 25.452], [6.855, 7.768, 25.456], [1.331, 7.56, 19.088], [5.48, 4.268, 23.982], [0.232, 4.27, 23.98], [8.148, 6.017, 25.08], [2.977, 4.231, 21.646], [1.912, 2.434, 21.339], [8.443, 9.917, 20.066], [1.809, 5.937, 21.203], [3.39, 5.9, 19.826], [4.045, 4.266, 25.506], [5.479, 0.766, 23.983], [9.293, 0.769, 25.508], [5.954, 5.905, 19.986], [1.64, 9.518, 23.498], [2.392, 9.976, 19.152], [9.296, 4.268, 25.505], [2.972, 0.764, 21.51], [0.384, 7.676, 21.648], [9.611, 2.521, 23.69], [3.519, 10.308, 13.634], [0.454, 0.832, 21.937], [8.146, 9.516, 25.081], [9.616, 9.522, 23.692], [4.363, 2.516, 23.692], [6.963, 2.482, 21.412], [5.64, 4.077, 21.826], [6.89, 6.019, 23.496], [9.614, 6.019, 23.686], [5.73, 9.17, 19.679], [4.386, 4.204, 20.191], [5.794, 7.778, 21.855], [9.724, 3.96, 20.222], [8.145, 2.518, 25.083], [4.365, 9.515, 23.69], [6.891, 9.513, 23.499], [6.854, 4.27, 25.452], [1.604, 7.767, 25.449], [5.567, 9.622, 17.538], [1.641, 6.015, 23.493], [6.849, 9.604, 21.348], [8.187, 4.183, 21.556], [4.365, 6.016, 23.69], [0.229, 0.772, 23.982], [5.843, 0.787, 21.808], [4.002, 8.155, 18.219], [0.169, 9.775, 20.255], [4.646, 7.498, 20.168], [2.748, 2.207, 17.492], [9.296, 7.767, 25.502], [8.427, 0.882, 21.988], [0.232, 7.768, 23.977], [5.483, 7.766, 23.983], [2.896, 6.016, 25.078], [2.895, 2.518, 25.081], [4.045, 7.766, 25.506], [7.38, 6.049, 21.393], [2.896, 9.515, 25.08], [6.888, 2.517, 23.5], [6.852, 0.767, 25.452], [10.3, 6.255, 18.28], [5.823, 2.724, 19.616], [5.441, 0.098, 15.689], [9.451, 6.751, 16.43], [5.46, 1.614, 13.339], [2.982, 2.82, 19.498], [3.557, 4.087, 17.102], [2.184, 4.808, 16.061], [8.097, 8.344, 14.613], [8.243, 7.975, 21.518], [8.694, 8.362, 16.196], [3.552, 2.0, 15.436], [2.318, 8.629, 18.202], [1.501, 0.847, 16.743], [8.465, 2.199, 19.948], [9.596, 8.317, 20.379], [1.472, 6.121, 16.979], [5.318, 6.528, 15.292], [8.328, 3.385, 16.798], [4.496, 0.921, 14.567], [1.84, 8.86, 16.535], [9.395, 8.045, 18.694], [9.506, 0.836, 20.668], [6.523, 2.961, 17.144], [3.012, 7.922, 21.312], [9.211, 4.424, 18.128], [6.299, 5.727, 16.451], [6.851, 0.552, 18.189], [5.044, 8.154, 15.91], [9.103, 6.088, 20.149], [1.306, 4.872, 14.424]]}, "structure_after_r2SCAN": {"cell_angstrom": [10.5, 10.5, 31.0], "elements": "O O O Si O Si Si Si O O O O O O Si O Si Si O O O O O O Si O Si O O Si Si Si O Si O O O Si Si O O O O O O O O Si O O O Si O Si O O O O O O Si O Si O Si O Si O Si O Si O O O O O O O Hf O O O O O O Hf Hf Hf O Hf O Hf O O Hf O O O O O O O O O O Hf O O Hf O O O O Hf O Hf Hf O O O O Hf O Hf O O Hf O O O Hf Hf O O Hf Hf Hf Hf O Hf Hf O O Hf O O O O O O W O O W O V O O V O W W V O O V O O O O O O O O", "tags": "101000111111111001111000110001010101111100111011101011100000001001110000112112112122122211111222121211211222112211112222212112211111212222212221111111111111111111111111111111", "positions_angstrom": [[7.016, 8.155, 11.899], [4.009, 0.845, 6.089], [1.639, 0.788, 11.727], [4.506, 9.771, 6.204], [3.148, 3.468, 6.556], [2.521, 4.906, 7.152], [4.451, 6.116, 9.724], [9.503, 2.919, 9.486], [8.655, 3.147, 10.807], [1.421, 6.037, 12.014], [0.571, 4.956, 19.305], [1.432, 3.34, 12.319], [3.043, 7.006, 10.145], [9.741, 9.735, 16.074], [6.563, 1.817, 12.06], [4.399, 2.02, 8.449], [7.486, 9.611, 6.395], [4.605, 2.924, 9.816], [4.282, 1.022, 17.687], [6.06, 9.81, 10.126], [8.724, 9.145, 10.248], [7.993, 0.663, 6.254], [10.472, 0.589, 6.638], [8.596, 8.468, 5.981], [7.356, 9.512, 11.059], [7.569, 5.513, 11.665], [9.773, 7.464, 6.536], [3.448, 8.718, 5.492], [9.188, 4.302, 8.666], [5.736, 1.77, 17.937], [3.411, 1.947, 7.151], [0.82, 4.753, 12.768], [0.634, 7.739, 5.647], [1.696, 2.316, 11.087], [2.069, 1.305, 7.809], [7.059, 8.552, 17.007], [2.178, 8.629, 12.162], [0.788, 10.073, 15.64], [1.845, 7.362, 11.148], [8.92, 1.964, 16.178], [2.666, 6.396, 6.444], [0.243, 10.16, 9.034], [0.487, 7.869, 10.456], [3.17, 2.679, 10.576], [5.102, 4.485, 9.811], [9.349, 5.873, 6.464], [7.417, 0.414, 11.938], [1.968, 10.098, 12.781], [0.883, 10.079, 14.033], [8.902, 1.745, 8.532], [5.775, 2.181, 10.709], [9.834, 4.478, 7.177], [5.046, 6.359, 11.33], [8.324, 4.137, 12.037], [0.533, 2.571, 9.965], [1.863, 9.152, 7.332], [10.144, 7.732, 8.113], [6.03, 9.548, 5.622], [9.42, 3.087, 6.372], [0.948, 4.583, 7.326], [9.185, 1.55, 6.932], [3.348, 5.159, 8.51], [6.455, 6.642, 11.99], [7.209, 9.273, 7.958], [2.166, 7.961, 6.218], [7.357, 3.054, 12.789], [10.086, 8.722, 9.437], [9.715, 4.622, 12.721], [1.078, 0.036, 7.694], [4.611, 9.432, 7.801], [5.838, 8.989, 8.756], [5.655, 7.423, 9.144], [6.153, 6.416, 13.634], [0.024, 2.096, 19.738], [1.254, 4.158, 25.174], [8.134, 4.296, 15.015], [3.717, 5.507, 15.06], [3.693, 0.648, 25.224], [1.585, 9.511, 21.106], [0.102, 4.141, 21.581], [1.29, 2.411, 23.218], [1.109, 3.372, 16.438], [1.253, 0.657, 25.171], [6.506, 7.652, 25.175], [1.002, 7.471, 18.903], [5.131, 4.152, 23.701], [-0.117, 4.154, 23.699], [7.799, 5.901, 24.799], [2.639, 4.124, 21.351], [1.593, 2.317, 21.076], [8.147, 9.783, 19.788], [1.493, 5.827, 20.93], [3.073, 5.809, 19.583], [3.696, 4.15, 25.225], [5.131, 0.65, 23.702], [8.944, 0.653, 25.227], [5.652, 5.812, 19.714], [1.292, 9.402, 23.217], [2.146, 9.831, 18.899], [8.947, 4.152, 25.224], [2.61, 0.629, 21.303], [0.066, 7.603, 21.4], [9.262, 2.405, 23.409], [3.363, 10.404, 13.583], [0.09, 0.721, 21.656], [7.797, 9.4, 24.8], [9.267, 9.406, 23.411], [4.014, 2.4, 23.411], [6.622, 2.384, 21.125], [5.278, 3.944, 21.534], [6.541, 5.903, 23.215], [9.265, 5.903, 23.405], [5.445, 9.054, 19.417], [4.046, 4.091, 19.861], [5.488, 7.675, 21.59], [9.4, 3.853, 19.945], [7.796, 2.402, 24.802], [4.016, 9.399, 23.409], [6.542, 9.397, 23.218], [6.506, 4.154, 25.171], [1.255, 7.651, 25.168], [5.349, 9.528, 17.32], [1.292, 5.899, 23.212], [6.553, 9.506, 21.081], [7.844, 4.085, 21.262], [4.016, 5.9, 23.408], [-0.12, 0.656, 23.701], [5.514, 0.679, 21.523], [3.722, 7.984, 17.962], [-0.133, 9.687, 19.934], [4.342, 7.386, 19.915], [2.568, 2.102, 17.298], [8.947, 7.65, 25.221], [8.079, 0.747, 21.7], [-0.117, 7.652, 23.696], [5.134, 7.65, 23.702], [2.547, 5.9, 24.797], [2.546, 2.402, 24.8], [3.696, 7.65, 25.225], [7.072, 5.958, 21.105], [2.547, 9.399, 24.799], [6.539, 2.401, 23.218], [6.503, 0.651, 25.171], [10.04, 6.144, 17.994], [5.563, 2.663, 19.308], [5.321, 0.083, 15.512], [9.321, 6.735, 16.138], [5.398, 1.654, 13.231], [2.703, 2.609, 19.31], [3.392, 4.06, 17.208], [2.127, 4.767, 15.981], [7.958, 8.402, 14.41], [7.942, 7.869, 21.24], [8.533, 8.352, 15.996], [3.494, 2.108, 15.327], [2.047, 8.472, 17.966], [1.349, 0.777, 16.499], [8.153, 2.087, 19.679], [9.294, 8.217, 20.082], [1.353, 6.081, 16.854], [5.259, 6.448, 15.198], [8.038, 3.393, 16.45], [4.405, 0.987, 14.439], [1.592, 8.773, 16.31], [9.112, 7.927, 18.398], [9.203, 0.727, 20.391], [6.267, 2.854, 16.834], [2.714, 7.811, 21.081], [8.946, 4.331, 17.84], [6.239, 5.769, 16.438], [6.649, 0.471, 17.957], [4.852, 8.09, 15.698], [8.798, 5.995, 19.867], [1.293, 4.928, 14.336]]}, "notes_on_the_results": {"note": "This is one small cell. Its step scatters from cell to cell by 0.6 to 1.2 V, depending on the layer, so only the mean of many is a prediction. A state's shares are as the DFT code divides it among the atoms, and another division would give other shares. In 26 of the 107 cells in the mean, cutting 3 bonds or fewer would part the two films. The other 81 have a mean shift of −0.27 ± 0.08 V."}, "run_times": ["melt and quench of 2 cells with the learned potential PET-MAD, 64 runs (174 atoms): 2,150 to 5,982 s each on 4 vCPUs (AMD EPYC, Intel Xeon).", "r²SCAN relaxation, 128 runs (174 atoms): 134 to 1,128 s each on 16 vCPUs (AMD EPYC, Intel Xeon).", "HSE06 single point (174 atoms): 727 s on 16 vCPUs (AMD EPYC)."]}